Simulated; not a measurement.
{"formula": "C3H4N9O3Rb", "space_group": "P-1", "property": "Bader charges", "method": {"name": "r²SCAN+rVV10, with Bader's analysis of the density", "program": "our DFT code", "known_error": "In our tests on over 100 crystals, our DFT code's and VASP's mean charges of an element differed by 0.01 e in the median, and by about 0.3 e at most, in perchlorates, where our DFT code's match a calculation with all the electrons."}, "notes": ["Sites are numbered by element in the order of the structure's list, and are given only where an element's atoms differ by 0.05 e or more.", "A Bader charge is not an oxidation state: in a salt it's usually smaller, and in an alloy it also counts how the atoms share the space.", "Our own script averages the atoms' charges, and gives any maximum of the density on a bond between two like atoms of a non-metal or metalloid to those atoms.", "The remaining notes are on the crystal's structure and ground state.", "The gap in r²SCAN+rVV10 is typically 20 to 30% too narrow, by our tests."], "caution": "The crystal's structure or ground state is in some doubt; see the notes after the results.", "structure": {"cell": {"a": 7.255, "b": 7.421, "c": 18.232, "alpha": 78.15, "beta": 85.52, "gamma": 71.44}, "sites": [["Rb", "2i", 0.1266, 0.1864, 0.4243], ["Rb", "2i", 0.2174, 0.6594, 0.995], ["C", "2i", 0.0082, 0.7026, 0.7849], ["C", "2i", 0.1955, 0.6359, 0.2467], ["C", "2i", 0.3608, 0.5241, 0.2976], ["C", "2i", 0.3795, 0.1672, 0.6703], ["C", "2i", 0.3997, 0.1626, 0.8593], ["C", "2i", 0.4372, 0.976, 0.0949], ["O", "2i", 0.023, 0.9713, 0.7017], ["O", "2i", 0.1339, 0.3547, 0.5909], ["O", "2i", 0.1464, 0.9149, 0.8124], ["O", "2i", 0.2125, 0.7712, 0.4794], ["O", "2i", 0.3777, 0.1398, 0.5491], ["O", "2i", 0.491, 0.4455, 0.1228], ["N", "2i", 0.0383, 0.5483, 0.1511], ["N", "2i", 0.037, 0.5879, 0.8525], ["N", "2i", 0.0815, 0.3542, 0.2622], ["N", "2i", 0.0636, 0.8756, 0.7648], ["N", "2i", 0.108, 0.5091, 0.2199], ["N", "2i", 0.175, 0.094, 0.0351], ["N", "2i", 0.2627, 0.2275, 0.0251], ["N", "2i", 0.2811, 0.9338, 0.0795], ["N", "2i", 0.29, 0.2261, 0.598], ["N", "2i", 0.2962, 0.2405, 0.7294], ["N", "2i", 0.3537, 0.521, 0.3713], ["N", "2i", 0.3619, 0.6546, 0.661], ["N", "2i", 0.42, 0.9867, 0.2446], ["N", "2i", 0.4301, 0.1564, 0.0625], ["N", "2i", 0.4261, 0.1405, 0.7806], ["N", "2i", 0.4492, 0.9704, 0.3159], ["N", "2i", 0.4694, 0.5922, 0.6046], ["N", "2i", 0.4654, 0.5832, 0.7238], ["H", "2i", 0.0818, 0.7297, 0.2769], ["H", "2i", 0.2368, 0.7217, 0.1957], ["H", "2i", 0.2389, 0.6889, 0.4419], ["H", "2i", 0.3174, 0.7069, 0.5156], ["H", "2i", 0.2614, 0.1392, 0.8783], ["H", "2i", 0.3907, 0.3111, 0.8612], ["H", "2i", 0.4772, 0.3287, 0.1098], ["H", "2i", 0.4678, 0.591, 0.8249]], "relaxed_in": "r²SCAN+rVV10", "starting_structure": "a measured one from the Crystallography Open Database"}, "values": {"mean_charges_e": {"Rb": 0.9, "C": 0.94, "O": -0.73, "N": -0.34, "H": 0.37}, "charges_of_unlike_sites_e": {"C1": 1.47, "C2": 0.31, "C3": 1.03, "C4": 1.45, "C5": 0.31, "C6": 1.07, "O1": -0.46, "O2": -0.46, "O3": -0.46, "O4": -1.27, "O5": -0.45, "O6": -1.27, "N1": -0.04, "N2": -0.59, "N3": -0.61, "N4": 0.37, "N5": -0.3, "N6": -0.18, "N7": -0.19, "N8": -0.75, "N9": 0.38, "N10": -0.6, "N11": -0.76, "N12": -0.14, "N13": -0.05, "N14": -0.79, "N15": -0.31, "N16": -0.59, "N17": -0.18, "N18": -0.76, "H1": 0.14, "H2": 0.14, "H3": 0.62, "H4": 0.61, "H5": 0.13, "H6": 0.14, "H7": 0.6, "H8": 0.61}, "mean_basin_volumes_Å3": {"Rb": 26.6, "C": 6.7, "O": 17.7, "N": 12.4, "H": 3.6}}, "ground_state": {"method": "r²SCAN+rVV10", "program": "our DFT code", "energy_above_hull_meV_per_atom": 449, "magnetic_order": "none"}, "notes_on_the_results": {"notes": ["The remaining notes are on the crystal's structure and ground state.", "Its volume ends 6% smaller than in the measured structure from which it began."]}, "run_times": {"this_property": ["Our DFT code, r²SCAN+rVV10 single point with Bader charges (80 atoms, 50 k-points): 70 s on 16 vCPUs (AMD EPYC)."]}}